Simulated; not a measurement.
{"formula": "WMn2Pt9", "space_group": "P4/mmm", "property": "relaxed structure and formation energy", "method": {"name": "r²SCAN", "program": "our DFT code", "known_error": "On magnetic metals in our tests, it missed measured formation enthalpies by 0.08 eV per atom and volumes by 2% on average. Its competing phases and elements may have used any of our builds. Put on one zero, their energies agreed within 0.13 meV per atom in nine of ten, but about one magnetic run in fifty ended in another state."}, "notes": ["A learned potential took the relaxation's first steps, and DFT finished it. No distortion of lower symmetry was looked for, except any that an order of spins or orbitals brings, so the crystal may be unstable against one.", "The values with spin–orbit coupling rest on a further run, with no atom moved and the spins started along c. All the others leave it out. In our tests on six compounds, our DFT code and VASP differed by 0.01 eV per atom on average in the coupling's effect on the formation energy.", "The hull is built from a list of measured and predicted phases of these elements, in the same method. Most of those were relaxed by a learned potential and then loosely by DFT, which in a few left the potential's cell as it was.", "In our tests the cohesive energies of 22 transition metals missed by 0.4 eV per atom on average, and a compound carries its elements' errors in proportion.", "The states at the Fermi level are averaged over about 0.1 eV.", "A label such as Pt1 counts that element's sites, in the structure's order.", "The formation energy is relative to bcc W, antiferromagnetic δ-Mn (lower in r²SCAN than its usual form) and fcc Pt.", "Our list of phases has no other structure of this formula, so none was compared.", "r²SCAN can give a metal moments that are too large, or that the real one lacks, and can choose the wrong order."], "caution": "Some of these results are doubtful; see the notes after them.", "structure": {"cell": {"a": 3.925, "c": 11.781}, "sites": [["W", "1a", 0, 0, 0], ["Mn", "2g", 0, 0, 0.3384], ["Pt", "1c", 0.5, 0.5, 0], ["Pt", "2e", 0, 0.5, 0.5], ["Pt", "2h", 0.5, 0.5, 0.332], ["Pt", "4i", 0, 0.5, 0.1628]], "relaxed_in": "r²SCAN", "before_relaxation": {"source": "a calculated one from the Alexandria database", "space_group": "P4/mmm", "cell": {"a": 3.95, "c": 11.85}, "sites": [["W", "1a", 0, 0, 0], ["Mn", "2g", 0, 0, 0.3388], ["Pt", "1c", 0.5, 0.5, 0], ["Pt", "2e", 0, 0.5, 0.5], ["Pt", "2h", 0.5, 0.5, 0.3322], ["Pt", "4i", 0, 0.5, 0.1634]]}}, "values": {"formation_energy_eV_per_atom": -0.438, "energy_above_hull_meV_per_atom": 6, "cohesive_energy_eV_per_atom": 5.9, "band_gap_eV": 0.0, "states_at_fermi_level_per_eV_per_atom": 0.54, "unenhanced_sommerfeld_coefficient_mJ_per_K2_per_mol_of_atoms": 1.27, "density_g_per_cm3": 18.76, "volume_Å3_per_atom": 15.12, "magnetic_order": "antiferromagnetic", "kind_of_order_is_decided_in_this_method": false, "net_moment_μB_per_formula_unit": 0.0, "formation_energy_with_spin_orbit_eV_per_atom": -0.416, "band_gap_with_spin_orbit_eV": 0.0, "states_at_fermi_level_with_spin_orbit_per_eV_per_atom": 0.58, "dimensions_of_bonding": 3, "is_polar": false, "nearest_neighbours_Å": {"Mn–Pt": 2.73, "Pt–Pt": 2.74, "W–Pt": 2.74}, "neighbours": {"W": "12 Pt (8 at 2.74 and 4 at 2.78 Å) [cuboctahedron]", "Mn": "12 Pt (4 at 2.73, 4 at 2.78 and 4 at 2.85 Å) [cuboctahedron]", "Pt1": "8 Pt at 2.74 Å and 4 W at 2.78 Å [cuboctahedron]", "Pt2": "4 Mn at 2.73 Å and 8 Pt (4 at 2.78 and 4 at 2.79 Å) [cuboctahedron]", "Pt3": "4 Mn at 2.78 Å and 8 Pt (4 at 2.79 and 4 at 2.80 Å) [cuboctahedron]", "Pt4": "2 W at 2.74 Å, 8 Pt (2 at 2.74, 4 at 2.78 and 2 at 2.80 Å) and 2 Mn at 2.85 Å [cuboctahedron]"}, "shortest_distances_of_other_pairs_Å": {"Mn–Mn": 3.81, "W–W": 3.92, "W–Mn": 3.99}, "lowest_mixture_of_other_formulas": [{"formula": "MnPt3", "space_group": "Pm-3m", "share_of_atoms": 0.667, "formation_energy_eV_per_atom": -0.515, "structure_is_from": "the Materials Project"}, {"formula": "WPt4", "space_group": "I4/m", "share_of_atoms": 0.208, "formation_energy_eV_per_atom": -0.276, "structure_is_by_analogy": true}, {"formula": "WPt2", "space_group": "Immm", "share_of_atoms": 0.125, "formation_energy_eV_per_atom": -0.348, "structure_is_from": "the Materials Project"}], "energy_above_that_mixture_meV_per_atom": 6}, "notes_on_the_results": {"notes": ["The magnetic order is undecided, since the lowest states are too close to rank with confidence."]}, "run_times": {"relaxation_and_ground_state": ["The learned potential PET-OMat, first guess at the structure, which DFT may not use (12 atoms): 10 s on 4 vCPUs (AMD EPYC).", "Our DFT code, r²SCAN single point, 3 runs (12 atoms, spin-polarised): from 14 s (50 k-points) to 44 s (256 k-points, light settings) on 4 vCPUs (Intel Xeon), summing to 85 s.", "Our DFT code, r²SCAN single point, 14 runs (spin-polarised): from 13 s (24 atoms, 128 k-points, light settings) to 60 s (48 atoms, 64 k-points, light settings) on 16 vCPUs, summing to 5.0 min.", "Our DFT code, r²SCAN relaxation (12 atoms, 196 k-points, spin-polarised, 5 steps): 11 s on 16 vCPUs (AMD EPYC).", "Our DFT code, r²SCAN single point with band energies (24 atoms, 324 k-points, bands at 77 k-points, spin-polarised): 72 s on 16 vCPUs (AMD EPYC).", "Our DFT code, r²SCAN single point with density of states (24 atoms, 98 k-points, 784-point k-mesh for the density of states, spin-polarised): 40 s on 16 vCPUs (AMD EPYC).", "Our DFT code, r²SCAN+SOC single point with density of states (24 atoms, 98 k-points, 784-point k-mesh for the density of states): 1.9 min on 16 vCPUs (AMD EPYC).", "Together these used 2.5 vCPU-hours."]}}